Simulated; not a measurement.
{"material": "amorphous Si₃₆Al₃₅Hf₂₉ oxide", "nominal_atomic_percent": {"Al": 12.39, "Hf": 10.27, "O": 64.6, "Si": 12.74}, "how_its_cells_were_made": "The learned potential PET-MAD-S 1.6 cooled 6 melts of about 98 atoms (starting temperature 4200 to 4500 K) at 92 to 98 K/ps, with its pressure corrected to DFT's, to 45% of their starting temperature, and then to 300 K in a few ps. VASP, in r²SCAN+rVV10 without spin, then relaxed each glass's atoms and volume at 0 K. Springs kept the hot anions from pairing. So fast a quench leaves more disorder than a real glass has, and the composition may really crystallise or unmix.", "cell": "Number 1 of 6. One cell's values scatter about the glass's.", "atoms_in_the_cell": {"Al": 12, "Hf": 10, "O": 64, "Si": 13}, "structure": {"method": "A learned potential's quench, last relaxed in r²SCAN+rVV10 by our DFT code.", "cubic_cell_side_angstrom": 10.613, "positions_angstrom": {"Al": [[2.79, 7.37, 9.5], [6.05, 9.08, 1.55], [6.99, 0.52, 10.56], [8.22, 9.34, 4.13], [0.21, 10.23, 5.15], [7.52, 6.74, 2.61], [2.03, 6.13, 1.37], [10.24, 5.43, 7.42], [1.29, 10.54, 2.19], [3.71, 3.28, 7.64], [10.56, 0.7, 10.32], [10.15, 3.12, 5.96]], "Hf": [[9.44, 4.49, 2.47], [8.91, 8.97, 0.64], [0.16, 8.76, 7.85], [7.17, 4.02, 0.09], [10.08, 6.07, 10.38], [2.37, 8.02, 4.11], [2.11, 4.75, 4.92], [8.58, 1.09, 7.7], [5.25, 5.08, 4.98], [3.43, 8.85, 7.14]], "O": [[8.69, 2.16, 5.75], [0.76, 4.49, 6.38], [0.07, 3.67, 4.13], [8.89, 4.56, 6.55], [7.74, 8.59, 2.6], [5.18, 9.75, 7.41], [7.49, 5.0, 2.2], [2.13, 2.88, 8.18], [10.6, 10.16, 1.06], [5.11, 9.08, 3.03], [6.85, 2.24, 0.36], [0.35, 4.7, 8.92], [6.13, 6.04, 9.78], [5.2, 4.61, 0.96], [7.98, 0.28, 1.54], [10.04, 7.02, 6.6], [3.33, 1.06, 10.01], [8.97, 0.43, 9.63], [1.4, 6.69, 10.39], [10.17, 2.45, 7.75], [5.36, 0.05, 0.83], [6.14, 6.82, 4.17], [0.96, 10.34, 9.22], [6.02, 7.19, 1.49], [7.08, 9.22, 0.01], [9.7, 8.6, 4.7], [2.75, 0.04, 7.54], [8.99, 6.22, 3.93], [0.54, 1.45, 5.22], [1.23, 9.74, 3.72], [0.94, 1.6, 2.5], [3.71, 4.34, 6.18], [0.91, 6.59, 4.53], [6.82, 9.15, 5.1], [9.1, 4.34, 0.37], [9.71, 10.26, 6.83], [8.77, 5.88, 8.6], [2.82, 4.7, 2.02], [4.15, 8.49, 5.25], [7.42, 3.63, 8.65], [2.89, 10.47, 1.61], [9.01, 2.57, 2.46], [6.74, 0.72, 8.76], [4.67, 1.88, 7.44], [1.4, 9.05, 6.04], [4.47, 4.42, 8.73], [6.97, 1.57, 3.75], [6.8, 0.97, 6.37], [4.92, 4.02, 3.43], [2.48, 2.95, 4.21], [9.84, 8.13, 9.55], [4.2, 7.02, 8.16], [6.38, 5.66, 7.21], [3.74, 6.66, 0.24], [3.45, 6.18, 4.52], [2.25, 7.59, 2.3], [4.06, 2.3, 1.57], [8.86, 7.02, 1.13], [0.36, 5.46, 1.64], [6.46, 3.56, 5.53], [9.13, 0.2, 3.85], [0.49, 2.32, 10.21], [1.79, 7.65, 8.03], [3.28, 9.09, 9.47]], "Si": [[5.64, 0.65, 7.54], [2.6, 10.55, 9.13], [10.0, 7.03, 4.93], [1.06, 2.29, 3.9], [4.16, 3.83, 2.04], [0.71, 3.09, 8.82], [8.3, 1.21, 2.83], [5.58, 8.41, 4.4], [5.21, 6.2, 0.54], [3.92, 0.83, 0.92], [7.13, 2.15, 5.25], [5.21, 5.78, 8.4], [7.8, 4.88, 7.72]]}}, "density": {"method": "The volume that VASP's r²SCAN+rVV10 gave after the learned potential's quench.", "known_error": "It was 4% from the measured density (root mean square) in 45 oxide glasses and dense films.", "g_per_cm3": 4.86}, "thermal_conductivity": {"method": "Calculated by the harmonic theory of Allen and Feldman, in r²SCAN+rVV10 without spin, by our plane-wave PAW DFT code. That relaxed the cell's atoms again at its volume, to 0.003 eV/Å, and found its force constants by perturbation theory, at 500 eV and Γ. They were interpolated to 4×4×4 wavevectors, with the long-ranged forces of the Born charges. A mode's diffusivity sums its couplings to the others by the heat flux, and we gave that sum's delta function a Gaussian's standard deviation of 1.4 meV, which is four spacings of the lower half of the modes. The modes have Bose–Einstein statistics, and the structure is frozen at every temperature. Anharmonicity, the long free paths of sound waves, any electrons' heat and a film's interfaces are left out.", "known_error": "It usually reads low, and it failed its check on films. For about 55 bulk oxide glasses at room temperature, it gave a median 0.8 of the measured value, and 0.65 to 1.1 for eight in ten. About a quarter of those were measured as diffusivities, which we multiplied by our own heat capacities. For 19 oxide and nitride films the median was 0.8 too, but that range was 0.5 to 1.6, and it predicted the changes between one laboratory's films no better than assuming none. In–Zn and In–Ga–Zn oxides read 0.45 to 0.75, and no oxide of Hf or Zr could be checked. Other temperatures are nearly unchecked, and the cold values can be much lower still, as Si₃N₄'s was at 100 K.", "at_300_k_w_per_m_k": 0.808, "along_x_y_and_z_at_300_k_w_per_m_k": [0.854, 0.79, 0.78], "by_temperature_w_per_m_k": {"100 K": 0.365, "150 K": 0.53, "200 K": 0.652, "250 K": 0.742, "300 K": 0.808, "400 K": 0.896, "500 K": 0.949, "600 K": 0.982}}, "dielectric_response": {"method": "Perturbation theory in r²SCAN+rVV10 by our DFT code, on a shifted 2×2×2 mesh, with the ions' part from the harmonic modes at Γ. One soft mode can dominate that part in a cell.", "known_error": "These weren't themselves checked against measurements. In 356 oxide cells both constants were a median 2% above those of a method in VASP, whose static constant erred by about 25% against measured oxides. That one was 1.6 to 1.8 times too high for five of nine films with much La or Zr, and only 0.4 to 0.6 of the four highest measured constants, those of Nb₂O₅, SrTa₂O₆, LaLuO₃ and a bismuth borate.", "electronic_dielectric_constant": 3.04, "static_dielectric_constant": 9.47, "mean_born_charges_e": {"Al": 2.95, "Hf": 4.47, "O": -1.93, "Si": 3.33}}, "run_times": ["r²SCAN+rVV10 relaxation, perturbation theory with a field and Allen–Feldman sums in our DFT code (99 atoms): 488 s on 16 vCPUs (AMD EPYC)."]}